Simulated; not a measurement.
{"formula": "Cs2CaIBr3", "space_group": "Immm", "property": "Bader charges", "method": {"name": "r²SCAN+rVV10, with Bader's analysis of the density", "program": "our DFT code", "known_error": "In our tests on over 100 crystals, our DFT code's and VASP's mean charges of an element differed by 0.01 e in the median, and by about 0.3 e at most, in perchlorates, where our DFT code's match a calculation with all the electrons."}, "notes": ["A Bader charge is not an oxidation state: in a salt it's usually smaller, and in an alloy it also counts how the atoms share the space.", "Our own script averages the atoms' charges, and gives any maximum of the density on a bond between two like atoms of a non-metal or metalloid to those atoms.", "The values leave out spin–orbit coupling.", "The remaining notes are on the crystal's structure and ground state.", "The gap of a halide in r²SCAN+rVV10 is typically 25 to 35% too narrow, by our tests.", "With spin–orbit coupling a gap in r²SCAN+rVV10 is usually too narrow, so it needn't be nearer the real one than the gap without."], "structure": {"cell": {"a": 5.645, "b": 6.011, "c": 18.017}, "sites": [["Cs", "4i", 0, 0, 0.355], ["Ca", "2a", 0, 0, 0], ["I", "2d", 0.5, 0, 0.5], ["Br", "2b", 0, 0.5, 0.5], ["Br", "4i", 0, 0, 0.1595]], "relaxed_in": "r²SCAN+rVV10", "starting_structure": "a calculated one from the Alexandria database"}, "values": {"mean_charges_e": {"Cs": 0.86, "Ca": 1.53, "I": -0.77, "Br": -0.83}, "mean_basin_volumes_Å3": {"Cs": 42.0, "Ca": 13.3, "I": 48.9, "Br": 46.1}}, "ground_state": {"method": "r²SCAN+rVV10", "program": "our DFT code", "energy_above_hull_meV_per_atom": 63, "magnetic_order": "none"}, "notes_on_the_results": {"notes": ["The basins leave out 7% of the cell, where the density is under 0.001 electrons per bohr³."]}, "run_times": {"this_property": ["Our DFT code, r²SCAN+rVV10 single point with Bader charges (7 atoms, 144 k-points): 31 s on 4 vCPUs (Intel Xeon)."]}}